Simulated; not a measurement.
{"formula": "Sm2O2S", "space_group": "P-3m1", "property": "electronic permittivity and Born charges", "method": {"name": "HSE06 perturbation theory, with the ions held, on the structure from r²SCAN", "program": "our DFT code", "known_error": "In our tests of HSE06 on 19 crystals without moments, the electronic permittivity was typically 2% from the measured one, and at worst 35% too low, but no tested crystal had 4f in the core."}, "notes": ["The indices and the reflectance, at normal incidence, hold well below the gap and above the vibrations, and the polarisability is by Clausius and Mossotti's relation. A single permittivity is a mean over directions, and the single index and the reflectance follow from the mean electronic permittivity. The principal indices are listed lowest first, and the birefringence is their spread.", "Tensors have x along a and y in the plane of a and b, and a Born tensor is that of the atom at its site's listed position, with a row for each direction of the field.", "The structure's stability wasn't tested in HSE06.", "The remaining notes are on the crystal's structure and ground state.", "Sm is calculated as trivalent, with its 4f electrons held in the core, so their moment and levels are left out. Its PAW file is pslibrary's, regenerated with an added f projector that was set by agreement with VASP.", "Sm's empty 4f level may really lie below the conduction band, and narrow the gap.", "The gap in r²SCAN is usually too narrow, unless a real 4f level lies inside it."], "structure": {"cell": {"a": 3.9, "c": 6.737}, "sites": [["Sm", "2d", "1/3", "2/3", 0.2816], ["O", "2d", "1/3", "2/3", 0.6289], ["S", "1a", 0, 0, 0]], "relaxed_in": "r²SCAN", "starting_structure": "a measured one from the Crystallography Open Database"}, "values": {"electronic_permittivity": 4.64, "refractive_index": 2.15, "principal_refractive_indices": [2.151, 2.155, 2.155], "birefringence": 0.004, "reflectance_below_the_gap": 0.134, "electronic_polarisability_Å3_per_formula_unit": 11.6, "electronic_permittivity_tensor": [[4.64, 0, 0], [0, 4.64, 0], [0, 0, 4.63]], "born_charges_e": [{"site": "Sm", "mean": 3.84, "tensor": [[3.8, 0, 0], [0, 3.8, 0], [0, 0, 3.93]]}, {"site": "O", "mean": -2.71, "tensor": [[-2.68, 0, 0], [0, -2.68, 0], [0, 0, -2.75]]}, {"site": "S", "mean": -2.27, "tensor": [[-2.23, 0, 0], [0, -2.23, 0], [0, 0, -2.36]]}]}, "ground_state": {"method": "r²SCAN", "program": "our DFT code", "energy_above_hull_meV_per_atom": 0, "magnetic_order_without_4f_moments": "none"}, "notes_on_the_results": {"notes": ["The field's first k-mesh was too coarse, so HSE06's response is from a finer one."]}, "run_times": {"this_property": ["Our DFT code, HSE06 single point (5 atoms, 36 k-points): 9 s on 16 vCPUs (AMD EPYC).", "Our DFT code, HSE06 DFPT permittivity and Born charges with their ground state, 2 runs (5 atoms): 61 s (36 k-points) and 3.1 min (144 k-points, 144-point k-mesh for the field's response in a reduced basis, 400-point k-mesh for the sum of the electric susceptibility, 18-point k-mesh for the exact exchange in that response) on 16 vCPUs (AMD EPYC).", "Together these used 69 vCPU-minutes."]}}